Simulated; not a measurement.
{"formula": "FeSb2O6", "space_group": "P4_2/mnm", "property": "plasma frequency and Fermi velocity", "method": {"name": "r²SCAN+U (U = 2.5 eV on Fe)", "program": "The DFT code and BoltzTraP2 26.3.1", "known_error": "In our tests on 28 metals, its plasma frequencies missed the measured ones by 13% in the median and were mostly too high, most of all in the magnets Fe and FeSn, at 1.7 and 2.6 times the measured."}, "notes": ["These figures depend on the U, and this method can leave a real Mott insulator metallic.", "These are the figures of the magnetic order that is given, and can change much with that order.", "The remaining notes are on the crystal's structure and ground state.", "r²SCAN+U can choose the wrong magnetic order, or give one to a crystal that really has none."], "caution": "Some of these results are doubtful; see the notes after them.", "values": {"plasma_frequency_eV": null, "rms_fermi_velocity_1e5_m_per_s": null, "resistivity_times_mean_free_path_1e-16_ohm_m2": null}, "structure": {"cell": {"a": 4.688, "c": 9.388}, "sites": [["Fe", "2a", 0, 0, 0], ["Sb", "4e", 0, 0, 0.3322], ["O", "4f", 0.312, 0.312, 0], ["O", "8j", 0.2999, 0.2999, 0.3254]], "relaxed_in": "r²SCAN+U (U = 2.5 eV on Fe)", "starting_structure": "a calculated one from the Materials Project"}, "ground_state": {"method": "r²SCAN+U", "program": "dft", "energy_above_hull_meV_per_atom": 0, "magnetic_order": "antiferromagnetic", "kind_of_order_is_decided_in_this_method": false}, "notes_on_the_results": {"notes": ["BoltzTraP2 interpolated the bands from 240 irreducible k-points. The sums over the Fermi surface are at 300 K, without spin–orbit coupling. The plasma frequency is Drude's, unscreened. All electrons are taken to have one mean free path λ, which isn't calculated. Correlations that make electrons heavier are left out. The figures below failed a check, so they are only a guide, and aren't given as values.", "The plasma frequency is 0.32 eV in the ab plane and 0.36 along c, with a root mean square of 0.34. The root-mean-square velocity is 1.83 × 10⁵ m/s.", "The resistivity times λ is 1400 × 10⁻¹⁶ Ω m² in the ab plane and 988 along c, with a harmonic mean of 1200. A product of over 999 isn't given as a value, since it is only rough, and the k-mesh's noise can make it far too low.", "With under 0.02 states per eV and atom at the Fermi level the sums are unsure, since the k-meshes may miss or misjudge such small pockets of carriers. The valence and conduction bands overlap by next to nothing, if at all, so the number of carriers depends strongly on the temperature.", "The remaining notes are on the crystal's structure and ground state.", "The magnetic order is undecided, since the lowest states are too close to rank with confidence.", "The crystal comes out as a metal with its U, which suits insulators: a U favours moments, and an order of charges or orbitals that would open a gap can be missed."]}, "run_times": {"this_property": ["r²SCAN+U single point with band energies, 5 runs (36 atoms, 216 k-points, spin-polarised): from 2.6 min (bands at 46 k-points) to 6.7 min (bands at 320 k-points) on 16 vCPUs (AMD EPYC), summing to 25 min.", "BoltzTraP2, band interpolation and Boltzmann transport, 3 runs (36 atoms, 6 bands): from 2 s (46 irreducible k-points) to 3 s (240 irreducible k-points) on 4 vCPUs (AMD EPYC), summing to 7 s.", "Together these used 6.6 vCPU-hours."]}}